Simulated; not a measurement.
{"formula": "La6Ni2Au", "space_group": "Immm", "property": "relaxed structure and formation energy", "method": {"name": "r²SCAN", "program": "dft", "known_error": "On alloys and other crystals with few anions or none in our tests, it missed measured formation enthalpies by 0.05 eV per atom and volumes by 1.5% on average. Its competing phases and elements may have used any of our builds. Put on one zero, their energies agreed within 0.13 meV per atom in nine of ten, but about one magnetic run in fifty ended in another state."}, "notes": ["A learned potential took the relaxation's first steps, and DFT finished it. No distortion of lower symmetry was looked for, except any that an order of spins or orbitals brings, so the crystal may be unstable against one.", "The values with spin–orbit coupling rest on a further run, with no atom moved. All the others leave it out.", "The hull is built from a list of measured and predicted phases of these elements, in the same method. Most of those were relaxed by a learned potential and then loosely by DFT, which in a few left the potential's cell as it was.", "In our tests the cohesive energies of 22 transition metals missed by 0.4 eV per atom on average, and a compound carries its elements' errors in proportion.", "The states at the Fermi level are averaged over about 0.1 eV.", "A label such as La1 counts that element's sites, in the structure's order.", "The formation energy is relative to double hcp La, ferromagnetic fcc Ni and fcc Au.", "Our list of phases has no other structure of this formula, so none was compared."], "structure": {"cell": {"a": 9.374, "b": 10.39, "c": 10.554}, "sites": [["La", "8l", 0, 0.2914, 0.203], ["La", "8m", 0.2099, 0, 0.1678], ["La", "8n", 0.3069, 0.3259, 0], ["Ni", "4g", 0, 0.1281, 0], ["Ni", "4i", 0, 0, 0.3646], ["Au", "2b", 0, 0.5, 0.5], ["Au", "2d", 0.5, 0, 0.5]], "relaxed_in": "r²SCAN", "before_relaxation": {"source": "a calculated one from the Alexandria database", "space_group": "Immm", "cell": {"a": 9.454, "b": 10.337, "c": 10.542}, "sites": [["La", "8l", 0, 0.2992, 0.2163], ["La", "8m", 0.2002, 0, 0.1692], ["La", "8n", 0.2991, 0.3248, 0], ["Ni", "4g", 0, 0.1368, 0], ["Ni", "4i", 0, 0, 0.3708], ["Au", "2b", 0, 0.5, 0.5], ["Au", "2d", 0.5, 0, 0.5]]}}, "values": {"formation_energy_eV_per_atom": -0.337, "energy_above_hull_meV_per_atom": 15, "cohesive_energy_eV_per_atom": 4.37, "band_gap_eV": 0.0, "states_at_fermi_level_per_eV_per_atom": 0.84, "unenhanced_sommerfeld_coefficient_mJ_per_K2_per_mol_of_atoms": 1.97, "density_g_per_cm3": 7.42, "volume_Å3_per_atom": 28.55, "magnetic_order": "none", "formation_energy_with_spin_orbit_eV_per_atom": -0.343, "band_gap_with_spin_orbit_eV": 0.0, "states_at_fermi_level_with_spin_orbit_per_eV_per_atom": 0.84, "dimensions_of_bonding": 3, "is_polar": false, "nearest_neighbours_Å": {"Ni–Ni": 2.66, "La–Ni": 2.73, "La–Au": 3.05}, "neighbours": {"La1": "2 Ni at 2.73 and 3.47 Å, 2 Au at 3.05 and 3.81 Å and 8 La at 3.61 to 3.82 Å", "La2": "3 Ni (1 at 2.86 and 2 at 2.96 Å), 1 Au at 3.25 Å and 10 La at 3.54 to 3.95 Å", "La3": "3 Ni (2 at 2.93 and 1 at 3.54 Å, the nearest two 58° apart), 2 Au at 3.40 and 3.84 Å and 10 La at 3.61 to 3.95 Å", "Ni1 and Ni2": "1 Ni at 2.66 to 2.86 Å and 8 La (6 at 2.73 to 2.96 and 2 at 3.47 to 3.54 Å)", "Au1": "12 La (4 at 3.25, 4 at 3.81 and 4 at 3.84 Å) [icosahedron]", "Au2": "8 La (4 at 3.05 and 4 at 3.40 Å)"}, "shortest_distances_of_other_pairs_Å": {"Ni–Au": 3.86}, "lowest_mixture_of_other_formulas": [{"formula": "La7Ni3", "space_group": "P6_3mc", "share_of_atoms": 0.635, "formation_energy_eV_per_atom": -0.2, "structure_is_from": "the Materials Project"}, {"formula": "La2Au", "space_group": "Pnma", "share_of_atoms": 0.238, "formation_energy_eV_per_atom": -0.632, "structure_is_from": "the Materials Project"}, {"formula": "La2NiAu", "space_group": "Pnma", "share_of_atoms": 0.127, "formation_energy_eV_per_atom": -0.585, "structure_is_by_analogy": true}], "energy_above_that_mixture_meV_per_atom": 15}, "notes_on_the_results": {"notes": ["No lower state came from starting with parallel or opposed spins."]}, "run_times": {"relaxation_and_ground_state": ["The learned potential PET-OMat, first guess at the structure, which DFT may not use (18 atoms): 11 s on 4 vCPUs (AMD EPYC).", "r²SCAN single point, 2 runs (18 atoms): 27 s (72 k-points, light settings) and 63 s (3×3×3 k-mesh, spin-polarised) on 4 vCPUs.", "r²SCAN single point, 19 runs (18 atoms): from 17 s to 55 s (both of those: 72 k-points, spin-polarised, light settings) on 16 vCPUs, summing to 8.4 min.", "r²SCAN relaxation (18 atoms, 96 k-points, 7 steps): 53 s on 16 vCPUs (AMD EPYC).", "r²SCAN single point with band energies (18 atoms, 96 k-points, bands at 107 k-points): 55 s on 16 vCPUs (AMD EPYC).", "r²SCAN single point with density of states (18 atoms, 45 k-points, 360-point k-mesh for the density of states): 26 s on 16 vCPUs (Intel Xeon).", "r²SCAN+SOC single point with density of states (18 atoms, 45 k-points, 360-point k-mesh for the density of states): 2.2 min on 16 vCPUs (Intel Xeon).", "Together these used 3.5 vCPU-hours."]}}